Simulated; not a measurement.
{"formula": "Gd4Sb3", "space_group": "I-43d", "property": "plasma frequency and Fermi velocity", "method": {"name": "r²SCAN+rVV10", "program": "The DFT code and BoltzTraP2 26.3.1", "known_error": "In our tests on 28 metals, its plasma frequencies missed the measured ones by 13% in the median and were mostly too high, most of all in the magnets Fe and FeSn, at 1.7 and 2.6 times the measured."}, "notes": ["BoltzTraP2 interpolated the bands from 364 irreducible k-points. The sums over the Fermi surface are at 300 K, without spin–orbit coupling. The plasma frequency is Drude's, unscreened. All electrons are taken to have one mean free path λ, which isn't calculated. Correlations that make electrons heavier are left out.", "These are the figures of the magnetic order that is given, and can change much with that order."], "caution": "Some of these results are doubtful; see the notes after them.", "values": {"plasma_frequency_eV": 0.78, "rms_fermi_velocity_1e5_m_per_s": 2.07, "resistivity_times_mean_free_path_1e-16_ohm_m2": 185, "spin_polarisation_of_current_percent": 100}, "structure": {"cell": {"a": 9.265}, "sites": [["Gd", "16c", 0.0735, 0.0735, 0.0735], ["Sb", "12a", 0.375, 0, 0.25]], "relaxed_in": "r²SCAN+rVV10", "starting_structure": "a calculated one from the Materials Project"}, "ground_state": {"method": "r²SCAN+rVV10", "program": "dft", "energy_above_hull_meV_per_atom": 0, "magnetic_order": "ferromagnetic"}, "notes_on_the_results": {"notes": ["The mean plasma frequency is 0.78 eV for the majority spin and 0.00 eV for the minority spin, which add in squares. In these sums the two spins have 0.15 and 0.00 states per eV and atom. With one relaxation time, the current's spin polarisation is 100%, in favour of the majority spin.", "In this method it has few carriers, whose number rests on a slight overlap of the bands, so these figures are only rough.", "The remaining notes are on the crystal's structure and ground state.", "The ground state's bands, in r²SCAN+rVV10, touch or overlap only slightly, and that functional can close a real gap.", "r²SCAN+rVV10 can choose the wrong magnetic order in a metal."]}, "run_times": {"this_property": ["r²SCAN+rVV10 single point with band energies, 14 runs (14 atoms, 6×6×6 k-mesh, spin-polarised): from 29 s (bands at 16 k-points) to 2.1 min (bands at 160 k-points) on 16 vCPUs (AMD EPYC), summing to 23 min.", "BoltzTraP2, band interpolation and Boltzmann transport, 5 runs (14 atoms): from 3 s (12 bands, 16 irreducible k-points) to 11 s (14 bands, 364 irreducible k-points) on 4 vCPUs (AMD EPYC), summing to 24 s.", "Together these used 6.1 vCPU-hours."]}}